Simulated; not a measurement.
{"formula": "La5Cu", "space_group": "C2/m", "property": "plasma frequency and Fermi velocity", "method": {"name": "r²SCAN", "program": "The DFT code and BoltzTraP2 26.3.1", "known_error": "In our tests on 28 metals, its plasma frequencies missed the measured ones by 13% in the median and were mostly too high, most of all in the magnets Fe and FeSn, at 1.7 and 2.6 times the measured."}, "notes": ["BoltzTraP2 interpolated the bands from 760 irreducible k-points. The sums over the Fermi surface are at 300 K, without spin–orbit coupling. The plasma frequency is Drude's, unscreened. All electrons are taken to have one mean free path λ, which isn't calculated. Correlations that make electrons heavier are left out.", "These are the figures of the magnetic order that is given, and can change much with that order.", "The remaining notes are on the crystal's structure and ground state.", "r²SCAN can give a metal moments that are too large, or that the real one lacks, and can choose the wrong order."], "caution": "The crystal's structure or ground state is in some doubt; see the notes after the results.", "structure": {"cell": {"a": 12.811, "b": 3.772, "c": 8.977, "beta": 112}, "sites": [["La", "2a", 0, 0, 0], ["La", "4i", 0.3339, 0, 0.2055], ["La", "4i", 0.3671, 0, 0.6317], ["Cu", "2c", 0, 0, 0.5]], "relaxed_in": "r²SCAN", "starting_structure": "a calculated one from the Alexandria database"}, "values": {"plasma_frequency_eV": 2.52, "rms_fermi_velocity_1e5_m_per_s": 2.6, "resistivity_times_mean_free_path_1e-16_ohm_m2": 22.0, "lowest_plasma_frequency_eV": 2.26, "highest_plasma_frequency_eV": 2.73, "resistivity_times_mean_free_path_along_best_axis_1e-16_ohm_m2": 18.8, "resistivity_times_mean_free_path_along_worst_axis_1e-16_ohm_m2": 25.2}, "ground_state": {"method": "r²SCAN", "program": "dft", "energy_above_hull_meV_per_atom": 33, "magnetic_order": "antiferromagnetic"}, "notes_on_the_results": {"notes": ["The plasma frequency is 2.73 eV at 15° from c, 2.55 along b and 2.26 at 15° from the normal to the bc plane, with a root mean square of 2.52. On their own k-mesh, these sums have 1.20 states per eV and atom at the Fermi level.", "The resistivity times λ is 18.8 × 10⁻¹⁶ Ω m² at 14° from c, 22.8 along b and 25.2 at 14° from the normal to the bc plane, with a harmonic mean of 22.0.", "The remaining notes are on the crystal's structure and ground state.", "The crystal's relaxation began in space group Cm with 6 atoms in the primitive cell, and ended within 0.03 Å of the higher symmetry of space group C2/m.", "Another structure of this formula, one from Alexandria in space group P4/mmm, lies 22 meV per atom below the crystal."]}, "run_times": {"this_property": ["r²SCAN single point with band energies, 5 runs (6 atoms, 432 k-points, spin-polarised): from 50 s to 2.9 min (both of those: bands at 320 k-points) on 16 vCPUs, summing to 8.4 min.", "BoltzTraP2, band interpolation and Boltzmann transport, 3 runs (6 atoms, 12 bands): from 4 s (121 irreducible k-points) to 8 s (760 irreducible k-points) on 4 vCPUs (Intel Xeon), summing to 17 s.", "Together these used 2.3 vCPU-hours."]}}